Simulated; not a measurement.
{"formula": "Co2FeF6", "space_group": "C2/m", "property": "refractive index and optical absorption", "method": {"name": "r²SCAN+U by independent particles, moved to HSE06's gap, without excitons, local fields, phonons or spin–orbit coupling", "program": "dft", "known_error": "We have no test on magnets, and in our tests on 54 other crystals with direct gaps over 1.2 eV, it missed the refractive index measured below the gap by 3% on average."}, "notes": ["In a magnet one shift for all transitions is crude, and those within an ion's own shell, which colour many such crystals, are missing.", "The onsets share the error of HSE06's gap. In our tests on 44 magnetic insulators of 3d metals, HSE06 missed the measured gap, mostly an edge of absorption, by 0.7 eV on average, and was usually too wide.", "The remaining notes are on the crystal's structure and ground state.", "In our tests on five chlorides and bromides, the gap in r²SCAN with a U was up to 1.5 eV too narrow. We have tested no fluoride, whose gap may be several eV too narrow.", "r²SCAN+U can choose the wrong magnetic order, or give one to a crystal that really has none.", "With a U, an order of the d orbitals can distort a crystal far more than it really does."], "caution": "Some of these results are doubtful; see the notes after them.", "structure": {"cell": {"a": 5.183, "b": 9.129, "c": 4.455, "beta": 90.89}, "sites": [["Co", "4g", 0, 0.3331, 0], ["Fe", "2c", 0, 0, 0.5], ["F", "4i", 0.3282, 0, 0.7591], ["F", "8j", 0.1704, 0.1679, 0.239]], "relaxed_in": "r²SCAN+U (U = 2.3 eV on Co and 2.5 eV on Fe)", "starting_structure": "a calculated one from the Alexandria database"}, "values": {"refractive_index_at_long_wavelengths": 1.56, "electronic_permittivity": 2.44, "refractive_index_at_589_nm": 1.57, "refractive_index_at_589_nm_by_polarisation": {"along c": 1.55, "along b": 1.58, "along a": 1.59}, "birefringence_at_long_wavelengths": 0.037, "birefringence_at_589_nm": 0.039, "abbe_number": 57, "onset_of_direct_absorption_at_1_per_μm_eV": 4.66, "onset_above_band_gap_eV": 1.15, "onset_of_direct_absorption_at_10_per_μm_eV": 6.61, "direct_absorption_at_589_nm_per_μm": 0, "efficiency_of_an_ideal_solar_cell_0.5_μm_thick_by_direct_absorption_percent": 0.0}, "ground_state": {"method": "r²SCAN+U", "program": "dft", "energy_above_hull_meV_per_atom": 31, "magnetic_order": "ferrimagnetic"}, "notes_on_the_results": {"notes": ["Every transition is moved up by 0.74 eV, which makes the least direct gap 3.62 eV, as in HSE06. The band gap in HSE06 is 3.51 eV, and without a phonon or the flip of a spin nothing is absorbed between the two.", "The transition across r²SCAN+U's least direct gap, at Γ, is forbidden or nearly so: its Kane energy 2|p|²/m is under 0.01 eV. No transition at that point up to 3.0 eV higher has a mean Kane energy of 1 eV.", "Direct absorption that is under 1 per μm, but can still matter in a thick piece, begins at the least direct gap of 3.62 eV.", "Some polarisation reaches 1 per μm at 4.64 eV, but from 5.17 to 5.52 eV none does, and only at 5.68 eV do they all. The first polarisation lies perpendicular to the bc plane and the last at 16° from a, 13° apart. In between, the strongest absorption falls back to 0.07 per μm, at 5.26 eV.", "Up to 11 eV, the mean ε₂, smoothed by 0.1 eV, has peaks of 0.28 at 6.0 eV, 1.2 at 7.0 eV and 2.3 at 9.7 eV.", "A weaker band lies below the main absorption, and the onset at 1 per μm may be either's.", "The remaining notes are on the crystal's structure and ground state.", "The crystal's relaxation began in space group P-31m with 9 atoms in the primitive cell, and didn't keep that symmetry.", "Another structure of this formula, one built by analogy with a form of Ag₂FeF₆, in space group P4_2/mnm, lies 29 meV per atom below the crystal."]}, "run_times": {"this_property": ["HSE06 single point with band energies (9 atoms, 64 k-points, bands at 1 k-point, spin-polarised): 52 s on 16 vCPUs (Intel Xeon).", "r²SCAN+U single point with independent-particle optics (9 atoms, 336 k-points, 87 bands, k·p interpolation between the k-points, spin-polarised): 99 s on 16 vCPUs (Intel Xeon).", "r²SCAN+U single point with independent-particle optics (9 atoms, 336 k-points, 1 k-point for the optics, 30 empty bands, spin-polarised): 86 s on 16 vCPUs (Intel Xeon).", "Together these used 63 vCPU-minutes."]}}